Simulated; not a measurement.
{"formula": "LiCu3TiS4", "space_group": "P-43m", "property": "relaxed structure and ground state", "method": {"name": "PBE0", "program": "dft", "in_general": "The crystal is relaxed with density functional theory in a plane-wave PAW code, using PBE0, a hybrid functional with a quarter of exact exchange, with spin. DFT starts from a learned potential's guess (PET-MAD or PET-OMat) where that lies near the starting structure, and from the starting structure too where the guess goes far. A few collinear magnetic orders are tried wherever a moment survives, and the relaxation keeps the starting symmetry unless such an order lowers it. All this is at 0 K, for perfectly ordered crystals, without zero-point energy, spin–orbit coupling, a Hubbard U or long-range dispersion forces. Here r²SCAN relaxes each crystal first and searches its magnetic orders. PBE0 then relaxes it again on a coarser k-mesh, and its energy is corrected to the usual mesh by the change that r²SCAN shows between the two. In HSE06, where we tested it, that leaves an error of about 2 meV per atom in an insulator, and up to 20 in a metal. Where both functionals give a crystal no moments and a gap of over 0.15 eV, and r²SCAN shows that the coarser mesh displaces its structure, that is corrected in the same way.", "caveats": ["Here k is in the reciprocal axes of the conventional cell. PBE0 is meant for wide gaps. In our tests, those that it put under 5 eV were 0.5 eV too wide on average, though ZnO's and AgCl's were a little too narrow."]}, "values": {"volume_Å3_per_atom": 18.66, "density_g_per_cm3": 3.7, "band_gap_eV": 3.33, "least_direct_gap_eV": 3.78, "magnetic_order": "none"}, "structure": {"cell": {"a": 5.517}, "sites": [["Li", "1a", 0, 0, 0], ["Cu", "3c", 0, 0.5, 0.5], ["Ti", "1b", 0.5, 0.5, 0.5], ["S", "4e", 0.263, 0.263, 0.263]], "relaxed_in": "PBE0", "starting_structure": "a calculated one, made by putting other elements into a structure from the Materials Project or the Crystallography Open Database and relaxing it with the learned potential PET-OMat", "before_relaxation": {"space_group": "P-43m", "cell": {"a": 5.496}, "sites": [["Li", "1a", 0, 0, 0], ["Cu", "3c", 0, 0.5, 0.5], ["Ti", "1b", 0.5, 0.5, 0.5], ["S", "4e", 0.2599, 0.2599, 0.2599]]}}, "notes_on_the_results": {"notes": ["Relaxed LiCu₃TiS₄: space group P-43m, 9 atoms in the primitive cell, 18.66 Å³ per atom, 3.70 g/cm³", "Neighbours: Li has 4 S at 2.51 Å [LiS₄ tetrahedron]. Cu has 4 S at 2.35 Å and 2 Ti at 2.76 Å [CuS₄ tetrahedron, angles 104 to 112°]. Ti has 4 S at 2.26 Å and 6 Cu at 2.76 Å [TiS₄ tetrahedron]. S has 1 Ti at 2.26 Å, 3 Cu at 2.35 Å and 1 Li at 2.51 Å. The shortest Li–Cu distance is 3.90 Å and Cu–Cu 3.90 Å.", "Formation energy: −0.996 eV per atom, from bcc Li (space group Im-3m), fcc Cu (space group Fm-3m), ω-Ti (space group P6/mmm; PBE0 puts this form 12 meV per atom lower than hcp Ti) and orthorhombic S₈ (space group Fddd).", "Magnetism: no moments.", "r²SCAN had relaxed the crystal to 18.23 Å³ per atom.", "Band gap (PBE0): 3.33 eV, indirect, from R to X. The least direct gap is 3.78 eV, at a point near k = (0.5, 0.5, 0.27). On this structure r²SCAN's gap is 1.74 eV, and its least direct gap is 2.14 eV. Here k is in the reciprocal axes of the conventional cell. PBE0 is meant for wide gaps. In our tests, those that it put under 5 eV were 0.5 eV too wide on average, though ZnO's and AgCl's were a little too narrow."]}, "run_times": {"this_calculation": ["The learned potential PET-MAD, first guess at the structure, which DFT may not use (9 atoms): 12 s on 4 vCPUs (AMD EPYC).", "r²SCAN single point, 4 runs (9 atoms): from 7 s (256 k-points) to 20 s (54 k-points, spin-polarised) on 4 vCPUs, summing to 46 s.", "r²SCAN relaxation (9 atoms, 54 k-points, 4 steps): 7 s on 4 vCPUs (AMD EPYC).", "PBE0 relaxation (9 atoms, 32 k-points, 6 steps): 26 s on 16 vCPUs (AMD EPYC).", "r²SCAN single point with band energies, 3 runs (9 atoms, 54 k-points): from 10 s (bands at 14 k-points) to 17 s (bands at 47 k-points) on 4 vCPUs (Intel Xeon), summing to 42 s.", "PBE0 single point with band energies (9 atoms, 54 k-points, bands at 4 k-points): 13 s on 16 vCPUs (AMD EPYC).", "Together these used 18 vCPU-minutes."]}}